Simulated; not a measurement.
{"formula": "RbH2PO4·H2O", "space_group": "P2_1/c", "property": "spin–orbit splittings at the band edges", "method": {"name": "r²SCAN with spin–orbit coupling", "program": "dft", "known_error": "In our tests on 11 semiconductors with no atom heavier than tellurium, r²SCAN's split-off energies were typically 5% under the measured ones (in Carrier and Wei, arXiv:cond-mat/0403409), while its gaps are usually too narrow, and its spin splittings have had only one test against measurement (Sakano et al., arXiv:1205.3005)."}, "notes": ["The bands, and so the gap, were made self-consistent with spin–orbit coupling, with no atom moved.", "The crystal has an inversion, which with time reversal keeps every level twofold, so no band's spins are split.", "Coordinates of k are in the reciprocal axes of the conventional cell.", "The remaining notes are on the crystal's structure and ground state.", "The gap in r²SCAN is typically 20 to 30% too narrow, by our tests."], "structure": {"cell": {"a": 7.151, "b": 7.762, "c": 9.453, "beta": 104.15}, "sites": [["Rb", "4e", 0.1779, 0.2232, 0.0396], ["H", "4e", 0.0642, 0.5162, 0.2148], ["H", "4e", 0.1214, 0.5862, 0.7765], ["H", "4e", 0.3606, 0.6798, 0.4452], ["H", "4e", 0.4261, 0.5061, 0.8305], ["P", "4e", 0.3667, 0.7091, 0.1536], ["O", "4e", 0.0062, 0.5329, 0.7175], ["O", "4e", 0.2035, 0.5855, 0.1018], ["O", "4e", 0.3585, 0.6352, 0.5441], ["O", "4e", 0.3786, 0.7083, 0.8018], ["O", "4e", 0.432, 0.1219, 0.3449]], "relaxed_in": "r²SCAN", "starting_structure": "a calculated one from the Materials Project"}, "values": {"r²SCAN_gap_without_the_coupling_eV": 6.03, "r²SCAN_gap_with_the_coupling_eV": 6.03, "valence_top_at": "zone-boundary point k = (0.5, 0, 0)", "conduction_bottom_at": "Γ", "valence_spin_splitting_meV": 0, "valence_spin_splitting_coefficient_α_eV_Å": 0, "conduction_spin_splitting_meV": 0, "conduction_spin_splitting_coefficient_α_eV_Å": 0}, "ground_state": {"method": "r²SCAN", "program": "dft", "energy_above_hull_meV_per_atom": 5, "magnetic_order": "none"}, "notes_on_the_results": {"notes": ["Without the coupling, neither edge is a threefold level that lies clear of the other bands, so no split-off energy is given."]}, "run_times": {"this_property": ["r²SCAN+SOC single point with band energies (44 atoms, 24 k-points, with a search for the band edges over many further k-points): 30 s on 16 vCPUs (AMD EPYC)."]}}